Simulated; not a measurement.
{"material": "amorphous SiO₂/largely crystalline HfO₂ with an oxide layer of 50% Na and 50% Zr", "family": "dipole layers between amorphous silica and largely crystalline hafnia", "design": {"dopant": "Zr", "codopant": "Na", "share": 50}, "added_cations_1e14_per_cm2": {"Na": 3.63, "Zr": 3.63}, "method": "Learned potentials made this structure. NEP89 quenched the two films, and PET-MAD relaxed them, and then, with every mass set to 25 u, melted the middle of the stack at 5000 K, held it at 3200 K for 4.5 ps, cooled it to 1400 K in 9 ps and then to 100 K, and relaxed it. r²SCAN at 500 eV (PAW, Γ point, dipole correction) then relaxed it for up to 12 steps, towards 0.12 eV/Å. Atoms tagged 0 stayed where the potentials put them, and those tagged 2 moved as one body. The undoped stacks' and crystalline oxides' values were calculated beforehand in the DFT code, with the same PAW files. A threshold shift is the vacuum step of a blank, which is the same stack with a layer of HfO₂, less this stack's.", "check_against_measurements": "This method missed its check: for six elements, differences between mean shifts were 0.32 V off, where 0.25 was allowed and predicting no change gives 0.44. That supports a large change's direction, and not its size. The other quantities are unchecked. No measured shift was compared for Na. No measured shift was compared for Zr.", "limits": "There is no silicon channel, gate metal or fixed charge, and the layer was put at the interface by hand. The potentials have no explicit long-range electrostatics. PET-MAD's energies favour large dipoles more than r²SCAN's do, so it probably exaggerates differences between layers. The slab's free faces can set its gap. The melt's height is fixed by an assumed volume for each oxide, which the added thickness mostly repeats.", "note": "This is one small glass. Its step scatters from glass to glass by 0.6 to 1.2 V, depending on the layer, so only the mean of many is a prediction. A state's shares are as the DFT code divides it among the atoms, and another division would give other shares.", "zero_of_the_shifts": "The blank only adds HfO₂ to HfO₂, which should shift nothing, yet its vacuum step lies 0.26 ± 0.05 V from that of the stack with no layer, for an unknown cause. So the zero of these shifts is unsure by about that much, and those from the blank were mostly more negative than the measured ones.", "threshold_shift_of_all_cells_V": {"mean": -0.966, "standard_error": 0.083, "cells": 127, "mean_from_the_stack_with_no_layer": -0.701}, "r2SCAN": {"vacuum_step_hafnia_less_silica_eV": -0.873, "slab_gap_eV": 3.616, "highest_filled_state_shares": {"Si": 0.0, "O": 0.95, "Hf": 0.05, "Zr": 0.0, "Na": 0.0}, "lowest_empty_state_shares": {"Si": 0.0, "O": 0.42, "Hf": 0.58, "Zr": 0.0, "Na": 0.0}, "threshold_shift_V": -0.288, "largest_force_left_eV_per_angstrom": 0.117, "dopants": {"Na": {"effective_coordination_number": 4.44, "oxygen_bond_angstrom": 2.464, "share_of_its_oxygens_on_Si": 0.6, "share_of_its_oxygens_on_Hf": 0.6}, "Zr": {"effective_coordination_number": 5.02, "oxygen_bond_angstrom": 2.051, "share_of_its_oxygens_on_Si": 0.1, "share_of_its_oxygens_on_Hf": 0.85}}, "Si_O_Si_bridges": 45, "oxygens_on_one_Si": 6, "O_O_bonds": 0}, "structure_from_the_learned_potentials": {"cell_angstrom": [10.5, 10.5, 29.0], "elements": "Si Si O O Si O Si O Si Si O O O O O O Si O O Si O O Si O O O O O Si O O O O Si O O Si Si O O Si O Si Si O O Si Si O O O O O O Si O O O O O O O Si O O Si O Si Si O O Si O O O O O O Hf O Hf O O O Hf O O O O O O O Hf O O Hf O O O Hf O Hf Hf Hf Hf O Hf O Hf Hf O Hf O O O O O Hf O O Hf Hf O O Hf Hf O O O O O O O O O Hf Hf O O O Hf O Hf Hf O Zr Na O O O O O Na O O Zr Na Zr O Na O Zr", "tags": "010100001110000111011110010011111110011000011100010101100011100111101110222111122111211111221222111121221221211221212112212121111211122211211112111111111111111111", "positions_angstrom": [[4.026, 0.804, 6.166], [8.256, 2.783, 12.275], [7.85, 9.579, 5.32], [7.664, 6.636, 9.936], [6.425, 9.243, 6.078], [7.815, 1.216, 8.534], [9.622, 6.257, 5.995], [5.628, 2.714, 8.813], [4.717, 7.925, 10.801], [2.728, 2.549, 10.627], [1.175, 5.528, 11.697], [0.784, 2.546, 5.475], [5.471, 4.987, 5.526], [0.204, 5.222, 5.295], [9.85, 6.064, 7.614], [5.261, 7.632, 9.287], [6.76, 1.814, 9.651], [1.856, 10.032, 9.647], [6.724, 6.075, 7.587], [6.332, 6.431, 9.073], [10.365, 4.394, 9.726], [3.629, 3.868, 10.291], [0.34, 4.184, 11.274], [9.876, 7.841, 5.648], [8.093, 5.905, 5.486], [4.199, 9.41, 11.074], [2.8, 4.302, 5.414], [1.184, 4.244, 7.488], [7.544, 6.944, 11.523], [5.916, 0.709, 10.459], [1.534, 6.308, 9.222], [2.257, 2.042, 9.181], [7.015, 3.313, 13.104], [4.716, 4.007, 9.087], [5.658, 5.123, 9.764], [3.598, 0.368, 7.699], [8.024, 10.09, 8.443], [1.888, 6.678, 10.785], [6.037, 7.65, 11.764], [4.524, 2.376, 6.01], [1.084, 0.961, 5.778], [5.212, 10.276, 5.694], [9.383, 9.387, 5.89], [8.787, 9.396, 11.363], [9.538, 3.792, 12.108], [3.676, 1.548, 11.418], [1.238, 4.073, 5.876], [2.177, 0.593, 8.488], [4.113, 4.438, 7.667], [5.251, 0.299, 13.123], [6.049, 7.687, 5.679], [3.507, 6.832, 11.06], [2.629, 0.649, 5.297], [8.04, 9.49, 9.936], [8.628, 0.183, 13.957], [6.734, 9.429, 7.68], [9.28, 9.691, 7.495], [1.032, 0.646, 7.366], [7.746, 2.506, 10.742], [1.42, 2.967, 11.47], [1.261, 8.084, 11.233], [10.432, 10.447, 5.197], [4.257, 4.004, 6.109], [10.095, 10.072, 14.341], [7.549, 5.735, 12.507], [1.249, 9.691, 11.12], [10.182, 10.14, 11.142], [0.467, 5.274, 8.508], [4.803, 0.362, 11.628], [8.871, 7.834, 11.786], [1.862, 10.428, 12.399], [6.55, 6.152, 5.993], [5.395, 9.888, 22.992], [7.861, 8.469, 21.649], [2.846, 10.012, 23.105], [9.07, 1.488, 17.274], [9.172, 10.161, 19.019], [0.088, 1.262, 21.075], [2.439, 3.117, 17.692], [10.368, 10.039, 23.148], [9.697, 1.465, 22.795], [1.11, 8.399, 17.325], [0.082, 8.314, 21.059], [8.005, 3.384, 15.603], [9.464, 4.802, 22.662], [1.191, 3.142, 19.448], [8.926, 1.628, 13.251], [9.184, 6.695, 19.119], [6.409, 3.325, 19.169], [1.21, 6.529, 19.237], [2.957, 6.669, 23.032], [7.885, 4.617, 21.478], [5.318, 1.546, 19.087], [0.46, 3.128, 22.941], [8.33, 6.494, 23.123], [6.617, 10.073, 21.422], [6.449, 8.575, 17.418], [3.376, 4.942, 17.858], [5.317, 5.029, 21.073], [4.343, 4.872, 15.86], [5.425, 1.413, 21.186], [5.035, 8.647, 18.804], [4.1, 8.351, 22.543], [1.79, 3.124, 21.416], [7.811, 10.216, 17.387], [2.613, 8.378, 21.129], [1.502, 10.075, 21.498], [0.819, 4.395, 17.2], [4.152, 1.165, 22.796], [10.354, 1.375, 18.938], [3.864, 2.902, 19.115], [9.522, 8.144, 22.7], [0.27, 6.554, 23.004], [6.57, 6.536, 19.411], [2.69, 4.916, 21.188], [6.531, 10.267, 19.39], [5.678, 1.855, 23.803], [5.058, 5.012, 19.063], [6.44, 1.409, 17.372], [8.548, 3.074, 23.504], [6.826, 6.443, 21.605], [10.238, 4.879, 18.967], [7.936, 0.984, 22.074], [9.173, 3.072, 19.206], [4.22, 5.052, 22.697], [7.475, 5.04, 14.376], [3.678, 8.512, 17.254], [3.639, 3.033, 16.058], [8.778, 4.893, 17.465], [3.376, 3.129, 22.866], [1.344, 1.39, 17.522], [4.047, 6.884, 19.087], [0.798, 2.518, 14.69], [5.448, 6.881, 22.979], [2.63, 1.26, 21.274], [1.583, 6.579, 21.434], [7.756, 3.071, 17.661], [5.273, 8.509, 20.878], [5.908, 4.408, 23.483], [1.228, 10.05, 19.37], [2.346, 10.047, 17.46], [9.636, 5.258, 14.542], [10.267, 8.392, 18.852], [6.737, 2.922, 22.564], [7.678, 10.466, 15.25], [1.278, 0.672, 14.172], [9.713, 7.636, 14.961], [2.436, 10.451, 15.521], [5.444, 5.019, 14.288], [3.993, 0.023, 18.654], [2.965, 6.25, 15.719], [7.519, 6.69, 15.518], [6.028, 8.941, 14.13], [5.947, 5.114, 17.186], [8.95, 8.42, 17.211], [10.075, 3.784, 15.608], [5.905, 1.798, 14.677], [2.563, 6.848, 17.593], [0.113, 4.932, 21.04], [5.315, 4.636, 12.086], [7.959, 9.927, 12.658], [7.652, 6.756, 17.541]]}, "structure_after_r2SCAN": {"cell_angstrom": [10.5, 10.5, 29.0], "elements": "Si Si O O Si O Si O Si Si O O O O O O Si O O Si O O Si O O O O O Si O O O O Si O O Si Si O O Si O Si Si O O Si Si O O O O O O Si O O O O O O O Si O O Si O Si Si O O Si O O O O O O Hf O Hf O O O Hf O O O O O O O Hf O O Hf O O O Hf O Hf Hf Hf Hf O Hf O Hf Hf O Hf O O O O O Hf O O Hf Hf O O Hf Hf O O O O O O O O O Hf Hf O O O Hf O Hf Hf O Zr Na O O O O O Na O O Zr Na Zr O Na O Zr", "tags": "010100001110000111011110010011111110011000011100010101100011100111101110222111122111211111221222111121221221211221212112212121111211122211211112111111111111111111", "positions_angstrom": [[4.026, 0.804, 6.166], [8.174, 2.961, 12.235], [7.85, 9.579, 5.32], [7.646, 6.708, 9.895], [6.425, 9.243, 6.078], [7.815, 1.216, 8.534], [9.622, 6.257, 5.995], [5.628, 2.714, 8.813], [4.697, 7.996, 10.757], [2.718, 2.568, 10.64], [1.201, 5.551, 11.691], [0.784, 2.546, 5.475], [5.471, 4.987, 5.526], [0.204, 5.222, 5.295], [9.85, 6.064, 7.614], [5.225, 7.657, 9.245], [6.774, 1.846, 9.648], [1.842, 10.006, 9.616], [6.724, 6.075, 7.587], [6.306, 6.459, 9.057], [10.387, 4.389, 9.727], [3.598, 3.891, 10.264], [0.34, 4.221, 11.284], [9.876, 7.841, 5.648], [8.093, 5.905, 5.486], [4.185, 9.485, 11.022], [2.8, 4.302, 5.414], [1.184, 4.244, 7.488], [7.519, 7.04, 11.472], [5.961, 0.751, 10.498], [1.516, 6.333, 9.218], [2.235, 2.026, 9.211], [6.914, 3.482, 13.045], [4.716, 4.011, 9.086], [5.644, 5.148, 9.752], [3.598, 0.368, 7.699], [8.024, 10.09, 8.443], [1.876, 6.721, 10.776], [6.022, 7.75, 11.708], [4.524, 2.376, 6.01], [1.084, 0.961, 5.778], [5.212, 10.276, 5.694], [9.383, 9.387, 5.89], [8.77, 9.461, 11.359], [9.509, 3.911, 12.105], [3.706, 1.607, 11.428], [1.238, 4.073, 5.876], [2.177, 0.593, 8.488], [4.113, 4.438, 7.667], [5.248, 0.319, 13.128], [6.049, 7.687, 5.679], [3.492, 6.902, 11.037], [2.629, 0.649, 5.297], [8.018, 9.505, 9.935], [8.542, 0.349, 13.908], [6.734, 9.429, 7.68], [9.28, 9.691, 7.495], [1.032, 0.646, 7.366], [7.73, 2.633, 10.694], [1.409, 2.984, 11.501], [1.228, 8.116, 11.24], [10.432, 10.447, 5.197], [4.257, 4.004, 6.109], [10.019, 10.284, 14.315], [7.494, 5.808, 12.421], [1.226, 9.723, 11.098], [10.163, 10.193, 11.105], [0.467, 5.274, 8.508], [4.816, 0.402, 11.631], [8.852, 7.903, 11.783], [1.827, 10.512, 12.35], [6.55, 6.152, 5.993], [5.169, 10.245, 22.877], [7.635, 8.826, 21.534], [2.619, 10.368, 22.99], [8.902, 1.827, 17.178], [8.982, 10.492, 18.916], [-0.134, 1.626, 20.963], [2.246, 3.463, 17.577], [10.142, 10.396, 23.033], [9.471, 1.822, 22.68], [0.916, 8.742, 17.198], [-0.146, 8.653, 20.943], [7.819, 3.655, 15.528], [9.238, 5.159, 22.547], [0.986, 3.504, 19.331], [8.812, 1.776, 13.186], [8.97, 7.036, 19.014], [6.202, 3.662, 19.067], [1.0, 6.875, 19.108], [2.73, 7.026, 22.918], [7.659, 4.974, 21.363], [5.114, 1.885, 18.972], [0.234, 3.485, 22.827], [8.104, 6.851, 23.008], [6.39, 10.43, 21.307], [6.259, 8.905, 17.296], [3.19, 5.281, 17.734], [5.094, 5.381, 20.954], [4.161, 5.185, 15.737], [5.198, 1.769, 21.071], [4.841, 8.981, 18.682], [3.874, 8.708, 22.428], [1.564, 3.481, 21.301], [7.634, 10.535, 17.309], [2.386, 8.735, 21.014], [1.275, 10.431, 21.384], [0.632, 4.73, 17.08], [3.926, 1.522, 22.681], [10.171, 1.715, 18.828], [3.664, 3.236, 18.991], [9.296, 8.501, 22.585], [0.044, 6.911, 22.889], [6.354, 6.893, 19.287], [2.464, 5.273, 21.074], [6.325, 10.604, 19.276], [5.451, 2.212, 23.689], [4.858, 5.359, 18.941], [6.262, 1.734, 17.265], [8.321, 3.431, 23.389], [6.6, 6.8, 21.491], [10.042, 5.224, 18.852], [7.709, 1.341, 21.959], [8.976, 3.411, 19.105], [3.993, 5.409, 22.582], [7.323, 5.284, 14.322], [3.488, 8.852, 17.138], [3.427, 3.366, 15.94], [8.58, 5.223, 17.359], [3.15, 3.486, 22.752], [1.168, 1.729, 17.427], [3.836, 7.227, 18.961], [0.627, 2.757, 14.607], [5.222, 7.238, 22.865], [2.404, 1.617, 21.16], [1.357, 6.935, 21.32], [7.563, 3.402, 17.585], [5.044, 8.867, 20.762], [5.682, 4.764, 23.369], [1.018, 10.391, 19.261], [2.158, 10.382, 17.354], [9.479, 5.498, 14.491], [10.08, 8.717, 18.739], [6.511, 3.279, 22.449], [7.571, 10.705, 15.189], [1.157, 0.932, 14.033], [9.636, 7.882, 14.916], [2.295, 10.804, 15.426], [5.3, 5.313, 14.189], [3.797, 0.366, 18.537], [2.808, 6.591, 15.593], [7.35, 7.007, 15.385], [6.01, 8.996, 14.237], [5.761, 5.448, 17.067], [8.767, 8.739, 17.108], [9.905, 4.008, 15.535], [5.854, 1.936, 14.615], [2.375, 7.186, 17.457], [-0.11, 5.288, 20.924], [5.198, 4.759, 12.039], [7.938, 10.01, 12.638], [7.464, 7.088, 17.427]]}, "run_times": ["melt and quench of 2 cells with the learned potential PET-MAD, 64 runs (162 atoms): 2,088 to 6,656 s each on 4 vCPUs (AMD EPYC, Intel Xeon).", "r²SCAN relaxation, 127 runs (162 atoms): 109 to 982 s each on 16 vCPUs (AMD EPYC, Intel Xeon).", "HSE06 single point, 4 runs (162 atoms): 477 to 1,001 s each on 16 vCPUs (AMD EPYC, Intel Xeon)."]}